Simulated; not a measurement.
{"formula": "CaPd5Au6", "space_group": "Cmmm", "property": "Bader charges", "method": {"name": "r²SCAN, with Bader's analysis of the density", "program": "our DFT code", "known_error": "In our tests on over 100 crystals, our DFT code's and VASP's mean charges of an element differed by 0.01 e in the median, and by about 0.3 e at most, in perchlorates, where our DFT code's match a calculation with all the electrons."}, "notes": ["Sites are numbered by element in the order of the structure's list, and are given only where an element's atoms differ by 0.05 e or more.", "A Bader charge is not an oxidation state: in a salt it's usually smaller, and in an alloy it also counts how the atoms share the space.", "Our own script averages the atoms' charges, and gives any maximum of the density on a bond between two like atoms of a non-metal or metalloid to those atoms.", "Electrons between the atoms, as in an electride, count as an atom's unless the density has a maximum there.", "The values leave out spin–orbit coupling."], "values": {"mean_charges_e": {"Ca": 1.38, "Pd": -0.01, "Au": -0.22}, "charges_of_unlike_sites_e": {"Pd1": 0.05, "Pd2": -0.11, "Pd3": 0.06, "Au1": -0.28, "Au2": -0.19}, "mean_basin_volumes_Å3": {"Ca": 11.2, "Pd": 16.0, "Au": 18.6}}, "structure": {"cell": {"a": 4.136, "b": 12.285, "c": 7.984}, "sites": [["Ca", "2a", 0, 0, 0], ["Pd", "2d", 0, 0, 0.5], ["Pd", "4i", 0, 0.3312, 0], ["Pd", "4j", 0, 0.3355, 0.5], ["Au", "4l", 0, 0.5, 0.2605], ["Au", "8n", 0, 0.1696, 0.2573]], "relaxed_in": "r²SCAN", "starting_structure": "a calculated one from the Alexandria database"}, "ground_state": {"method": "r²SCAN", "program": "our DFT code", "energy_above_hull_meV_per_atom": 27, "magnetic_order": "none"}, "run_times": {"this_property": ["Our DFT code, r²SCAN single point with Bader charges (12 atoms, 432 k-points): 72 s on 4 vCPUs (Intel Xeon)."]}}